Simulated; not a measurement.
{"molecule": "Sb(NCO)3", "what": "The cross section and rate for the ionisation of tris(isocyanato)antimony by electrons, with its polarisability, in the gas", "formula": "C3N3O3Sb", "ligands": {"NCO": "isocyanato"}, "about": "Each species is calculated as one molecule in vacuum, in its lowest form found. Molecules are chosen to fill series, and some have never been made.", "series": ["The ions of M(NCO)3, in the gas", "The ions of SbX3, in the gas", "The ions of SbH₃₋ₙ(NCO)ₙ, in the gas", "The ions of SbMe₃₋ₙ(NCO)ₙ, in the gas", "The ions of SbCl₃₋ₙ(NCO)ₙ, in the gas"], "method": {"structure": "The lowest form found of the neutral, a singlet, from starts that the learned potential OrbMol-v2 proposed. It was relaxed in ωB97X-D3(BJ), in PySCF.", "cross_section": "The binary-encounter-Bethe (BEB) model of Kim and Rudd (Phys. Rev. A 50, 3954), a formula with no fitted constant, on the binding and kinetic energies of Hartree–Fock orbitals from PySCF 2.15.1. Those are in def2-TZVP. The level with the largest share (94%) of the orbital that ωB97X-D3(BJ)'s ion lacks is moved to ωB97M-V's vertical ionisation energy, as is any that lies above that, and the others keep Hartree–Fock's energies, which are often too deep. The rates depend strongly on those levels, so they're rougher than the peak. It's the total over all the ions that a collision gives, but leaves out excitation followed by autoionisation. Orbitals of like energies are listed together. Atoms beyond Ne have that basis uncontracted, and SBKJC core potentials, after Huo and Kim (Chem. Phys. Lett. 319, 576). Ionisation from those cores is left out.", "on_G₀W₀'s_levels": "The same sum, on ωB97X-D3(BJ)'s orbitals in that basis, with their binding energies from PySCF's G₀W₀ (density-fitted, by analytic continuation), and with no level moved. Each estimates a band of the photoelectron spectrum, without spin–orbit coupling, though beyond about 20 eV a real band often breaks up into satellites. Levels that DFT puts deeper than 40 eV only keep DFT's energies, and are marked so. A level's make-up is Löwdin's, in the free atoms' orbitals.", "dipole_and_polarisability": "ωB97M-V without its VV10 term, in PySCF, with all electrons in x2c-TZVPPall and diffuse functions. The polarisability is the electronic part alone, from the dipole in small static fields."}, "checks_against_measurements": ["On 13 measured peak cross sections of main-group molecules (etchants, CO2 and halides of Si, Ga, Ge and Sn), BEB on Hartree–Fock's levels is off by a mean of 1.54 Å² (20.6%), and it misses the limits that were set beforehand (20% in values, 50% in their differences, and 85% of those with the right sign). Its mean signed error is -9.8%, and its largest is 3.71 Å². Its differences between related molecules are 38% off, and 10 of the 11 that are clearly not zero have the right sign. On those 13, BEB on G₀W₀'s levels is off by 22.7%, and misses the limits too. On 7 more (alcohols, oxides of nitrogen and C2H2), which are too few to judge, the two are off by 12.5% and 20.6%, or 16.1% and 19.5% with a rough value for SiMe4.", "The rates, and the cross sections away from the peak, aren't checked.", "On 240 measured photoelectron bands up to 20 eV, of 50 small closed-shell molecules with no metal (matched in order), G₀W₀ is off by a mean of 0.24 eV (1.6%) and at most 1.0 eV, which passes the limit of 3% that was set beforehand. On 58 measured first bands of closed shells, many with heavy atoms, G₀W₀ is off by a mean of 0.15 eV (1.3%) and at most 0.5 eV, which passes the limit of 3% that was set beforehand. Radicals' aren't checked.", "On 16 measured polarisabilities (of hydrides, halides, three metallocenes and OsO4), ωB97M-V is off by a mean of 0.31 Å³ (3.6%), which passes the limit of 6% that was set beforehand, as do its trends. It had no case like this one, so this counts as unchecked."], "vertical_ionisation_energy_eV": {"ωB97M-V": 10.67, "PBE0-D3(BJ)": 10.32, "r²SCAN-D4": 10.02, "B2GP-PLYP-D3(BJ)": 10.72, "CCSD(T)": 10.67}, "Hartree–Fock_orbitals_[binding_eV,kinetic_eV,electrons]": [[11.4, 35.8, 2, "moved to the ionisation energy"], [12.4, 50.4, 4], [12.9, 49.5, 2], [13.4, 49.8, 4], [14.3, 39.9, 2], [17.8, 48.7, 6], [18.2, 45.8, 6], [19.2, 51.3, 4], [20.2, 69.8, 2], [20.8, 65.7, 4], [23.9, 32.6, 2], [34.4, 57.7, 6], [40.3, 75.2, 6], [310.7, 435.9, 6], [424.4, 601.8, 6], [561.3, 794.4, 6]], "BEB_cross_section_Å²": {"12 eV": 0.142, "15 eV": 1.09, "20 eV": 3.4, "30 eV": 8.17, "50 eV": 12.8, "70 eV": 14.4, "100 eV": 14.8, "200 eV": 12.5, "500 eV": 7.74, "1000 eV": 4.8}, "its_peak": {"eV": 91, "Å²": 14.8}, "BEB_rate_coefficient_for_Maxwellian_electrons_m³_per_s": {"kT = 2 eV": {"value": 1.5e-16, "with_the_methods'_highest_and_lowest_ionisation_energies": [1.5e-16, 1.9e-16]}, "kT = 3 eV": {"value": 1.6e-15, "with_the_methods'_highest_and_lowest_ionisation_energies": [1.6e-15, 1.8e-15]}, "kT = 5 eV": {"value": 1.3e-14, "with_the_methods'_highest_and_lowest_ionisation_energies": [1.3e-14, 1.3e-14]}, "kT = 10 eV": {"value": 8e-14, "with_the_methods'_highest_and_lowest_ionisation_energies": [7.9e-14, 8.2e-14]}}, "on_G₀W₀'s_levels": {"G₀W₀_levels_[binding_eV,kinetic_eV,electrons,make-up]": [[10.9, 44.2, 2, "43% N 2p, 24% O 2p"], [11.4, 53.3, 4, "58% N 2p, 34% O 2p"], [11.8, 52.6, 2, "58% N 2p, 38% O 2p"], [12.3, 52.9, 4, "54% N 2p, 38% O 2p"], [13.2, 39.0, 2, "28% N 2p, 25% Sb 5p"], [16.1, 48.9, 8, "42% O 2p, 33% C 2p"], [16.4, 44.8, 4, "37% O 2p, 36% C 2p"], [17.1, 57.2, 4, "44% O 2p, 24% N 2p"], [17.7, 71.9, 2, "67% O 2p, 22% O 2s"], [18.2, 58.9, 4, "31% N 2p, 27% O 2p"], [21.4, 30.4, 2, "50% N 2p, 37% Sb 5s"], [29.1, 58.8, 6, "46% N 2s, 26% C 2p"], [34.3, 76.4, 6, "55% O 2s"], [283.8, 435.2, 6, "99% C 1s", "DFT's"], [393.0, 601.3, 6, "100% N 1s", "DFT's"], [524.6, 793.7, 6, "100% O 1s", "DFT's"]], "BEB_cross_section_Å²": {"12 eV": 0.194, "15 eV": 1.54, "20 eV": 4.67, "30 eV": 10.1, "50 eV": 15.3, "70 eV": 16.9, "100 eV": 17.1, "200 eV": 14.3, "500 eV": 8.76, "1000 eV": 5.4}, "its_peak": {"eV": 87, "Å²": 17.2}, "BEB_rate_coefficient_for_Maxwellian_electrons_m³_per_s": {"kT = 2 eV": 2.2e-16, "kT = 3 eV": 2.2e-15, "kT = 5 eV": 1.7e-14, "kT = 10 eV": 9.9e-14}, "agreement": "Its first level, at 10.86 eV, is 2% above ωB97M-V's vertical ionisation energy. Its peak is 16% above that on Hartree–Fock's levels, and its rate at kT = 3 eV is 37% above theirs."}, "in_ωB97M-V": {"dipole_moment_D": 3.94, "mean_polarisability_Å³": 14.6}, "atoms_in_ωB97X-D3(BJ)_Å": "Sb 0.000 0.000 0.000; O -3.943 -0.062 -0.369; C -2.839 0.196 -0.622; N -1.707 0.494 -0.939; O 0.455 3.253 2.411; C 0.094 2.227 1.997; N -0.318 1.155 1.622; O -1.426 -2.056 3.109; C -1.076 -1.828 2.025; N -0.718 -1.658 0.880", "run_times": ["ωB97X-D3(BJ) relaxations of a neutral species, with its vibrations, and its single points in four functionals and with spin–orbit coupling, and its ions at that structure, its Hartree–Fock orbitals and its dipole in small fields, in PySCF (10 atoms): 1,504 s on 8 vCPUs (AMD EPYC).", "ωB97X-D3(BJ) single points of a neutral and its cation, with the neutral's Hartree–Fock orbitals and G0W0 levels, in PySCF (10 atoms): 225 s on 8 vCPUs (AMD EPYC)."]}